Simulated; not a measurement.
{"property": "charge levels of a point defect", "host": "bixbyite Y₂O₃", "formula": "Y2O3", "space_group": "Ia-3", "defect": "an interstitial O", "symbol": "O_i", "method": "The defects' values and the gaps are calculated by DFT, and not measured. The main ones are the hybrid HSE06's, with PBE0's and r²SCAN's beside them where those were obtained. The program is the DFT code, a plane-wave PAW code, at 420 eV, with one mean-value k-point in each supercell. In every functional the cell is held at r²SCAN's lattice, and the host's sites and the distances between them are r²SCAN's. At each charge r²SCAN relaxed many starts in the small cell (sites, bonds made or broken, spins and random moves), and the best of those in the main cell. HSE06 then relaxed the best few at the charges that might be stable, with further starts where a carrier might settle on one atom. PBE0, whose gap is wider, relaxed HSE06's lowest states again. Charged cells have Kumagai and Oba's correction (Phys. Rev. B 89, 195205), by our own code, with the static permittivity. Band edges are the perfect crystal's in the same functional, a hybrid's from a coarse mesh plus r²SCAN's change to a fine one, and they aren't shifted to the measured gap. As a check of the size, r²SCAN's lowest structures were relaxed again in the large cell. There is no spin–orbit coupling, dispersion term or vibrational energy. Each run's spin is collinear and fixed. Open shells with no net spin were tried only on dangling bonds in a covalent crystal, or where some moments had turned over by themselves. Holes on separate anions were mostly tried only with parallel spins, so their net spin is undecided.", "known_error": "Against 60 measured levels of pairs, most of them in Si and none a deep one in an oxide, this method's HSE06 missed by 0.09 eV on average and by at most 0.42, so close levels or spins may be in the wrong order, and 14 of the 60 came out metastable or at or beyond a band's edge. Against 18 measured binding energies HSE06 missed by 0.21 eV on average and by at most 0.74, nearly always binding too strongly. Other functionals' values weren't checked against measurements. Levels in wide-gap oxides and nitrides are probably less sure, since they move with the share of exact exchange. The large cell moved about 95% of r²SCAN's levels and bindings by 0.09 eV or less, though it tends to move a layered host's further. Searching 61 defects again, with three times the random moves, found a lower state in HSE06 for 5 of them, by 0.2 to 0.5 eV, and at 7 of 183 stable charges.", "definitions": "Each charge has the lowest sites, shape and spin that were found for it, so a level may join states on unlike sites. Levels are thermodynamic. Stable charges, structures and unlabelled values are HSE06's. A level at or just beyond an edge is of a localised state, and may lie inside the real gap, above all where HSE06's is too narrow. Another functional's values are for the same charges, from its own valence band, and may lie outside its own gap. They're left out where no such state was obtained in it, or its lowest isn't counted. A state isn't counted if a carrier has over 30% of its weight spread on the far half of the atoms, so shallow, hydrogen-like levels are missing, and such a donor or acceptor shows as charged across the gap. Nor is one in which the host breaks down at an extreme charge, by joining its anions with more holes than the parts bring or by further atoms leaving their sites, though most that have a milder charge's shape do count, as do most pairs with v_O at +2. Such states weren't searched in full. A state's energy is its cell's less the perfect cell's, with its electrons exchanged at the valence band's top and no reservoir for its atoms. Its nearest atoms are in Å from its middle. An atom's moment is the spin in its share of the cell, which can be a neighbour's dangling bond's. A small v is a vacancy.", "band_gap_eV": {"HSE06": 5.66, "PBE0": 6.38, "r2SCAN": 4.68}, "stable_charges_in_HSE06": [2, 1, 0, -2], "charge_transition_levels": [{"transition": "(+2/+1)", "above_valence_band_eV": {"HSE06": 0.5, "PBE0": 0.88, "r2SCAN": -0.4, "r2SCAN_in_the_large_cell": -0.38}, "below_conduction_band_in_HSE06_eV": 5.16}, {"transition": "(+1/0)", "above_valence_band_eV": {"HSE06": 0.8, "PBE0": 1.18, "r2SCAN": 0.09, "r2SCAN_in_the_large_cell": 0.12}, "below_conduction_band_in_HSE06_eV": 4.86}, {"transition": "(0/-2)", "above_valence_band_eV": {"HSE06": 2.05, "PBE0": 2.44, "r2SCAN": 1.22, "r2SCAN_in_the_large_cell": 1.2}, "below_conduction_band_in_HSE06_eV": 3.61}], "levels_of_metastable_charges_between": [{"transition": "(0/-1)", "above_valence_band_eV": {"HSE06": 2.45, "PBE0": 2.83, "r2SCAN": 1.39, "r2SCAN_in_the_large_cell": 1.38}, "below_conduction_band_in_HSE06_eV": 3.21}, {"transition": "(-1/-2)", "above_valence_band_eV": {"HSE06": 1.65, "PBE0": 2.04, "r2SCAN": 1.04, "r2SCAN_in_the_large_cell": 1.02}, "below_conduction_band_in_HSE06_eV": 4.01}], "states": [{"method": "HSE06", "charge": 2, "stable_for_fermi_levels_eV": [0.0, 0.5], "net_spin_μB": 0, "structure": "One O lies between the sites, with 2 O at 1.43 Å and 3 Y at 2.31 to 2.88 Å.", "energy_eV": {"HSE06": -565.011}, "of_which_Kumagai_Oba_correction_eV": 0.552, "nearest_atoms": ["O 0.00 0.00 0.00", "O 1.39 0.18 -0.26", "O -0.35 -1.38 -0.08", "Y 0.35 -0.59 -2.20", "Y 0.27 2.15 1.29", "O -1.21 0.72 2.32", "Y -2.42 -0.87 1.29", "O -1.04 1.05 -2.74"], "next_state_found": {"method": "HSE06", "higher_by_eV": {"HSE06": 0.56}, "net_spin_μB": 2, "structure": "One O lies 0.93 Å from a 4-fold site of O, with 1 O at 1.31 Å and 3 Y at 2.30 to 2.96 Å. Of the host's other atoms, these have drawn apart: Y–O from 2.27 to 3.14 Å. Its largest moments, in μB, are 0.78 on O, 0.53 on O and 0.39 on O."}}, {"method": "HSE06", "charge": 1, "stable_for_fermi_levels_eV": [0.5, 0.8], "net_spin_μB": 1, "structure": "One O lies 0.92 Å from a 4-fold site of O, with 1 O at 1.31 Å and 3 Y at 2.30 to 2.97 Å. Of the host's other atoms, these have drawn apart: Y–O from 2.27 to 3.15 Å. Its largest moments, in μB, are 0.53 on O and 0.39 on O.", "energy_eV": {"HSE06": -564.513}, "of_which_Kumagai_Oba_correction_eV": 0.162, "nearest_atoms": ["O 0.00 0.00 0.00", "O -0.77 1.05 -0.11", "Y 1.61 -0.04 1.63", "Y -1.40 -0.39 -1.80", "O -2.35 -1.43 -0.04", "O 2.54 1.30 -0.02", "O 0.24 -1.55 2.48", "Y 1.07 2.44 -1.31", "O 0.20 0.99 -2.81", "O 2.57 -1.57 0.38", "O 0.16 1.33 2.81", "O 0.08 -1.94 -2.49"], "next_state_found": {"method": "HSE06", "higher_by_eV": {"HSE06": 0.48}, "net_spin_μB": 1, "structure": "One O lies between the sites, with 1 O at 1.44 Å and 3 Y at 2.24 to 2.51 Å. Its largest moments, in μB, are 0.74 on O."}}, {"method": "HSE06", "charge": 0, "stable_for_fermi_levels_eV": [0.8, 2.05], "net_spin_μB": 0, "structure": "One O lies 0.98 Å from a 4-fold site of O, with 1 O at 1.44 Å and 3 Y at 2.21 to 2.42 Å. Of the host's other atoms, these have drawn apart: Y–O from 2.28 to 2.97 Å.", "energy_eV": {"HSE06": -563.714}, "of_which_Kumagai_Oba_correction_eV": 0, "nearest_atoms": ["O 0.00 0.00 0.00", "O -0.91 -0.24 1.10", "Y -1.69 1.38 -0.33", "Y 1.16 -1.87 -0.28", "Y 0.98 0.91 2.01", "O 2.13 -0.29 -1.67", "O -0.02 2.17 -1.71", "O 2.40 -0.73 1.26", "O -0.37 2.58 1.21", "O -2.80 -0.33 -1.31"], "next_state_found": {"method": "HSE06", "higher_by_eV": {"HSE06": 0.09}, "net_spin_μB": 0, "structure": "One O lies between the sites, with 1 O at 1.45 Å and 3 Y at 2.18 to 2.90 Å."}}, {"method": "HSE06", "charge": -1, "stable_for_fermi_levels_eV": null, "net_spin_μB": 1, "structure": "One O lies between the sites, with 4 Y at 2.26 to 2.46 Å and 6 O at 2.29 to 2.71 Å. Its largest moments, in μB, are 0.67 on O and 0.26 on O.", "energy_eV": {"HSE06": -561.265}, "of_which_Kumagai_Oba_correction_eV": 0.074}, {"method": "HSE06", "charge": -2, "stable_for_fermi_levels_eV": [2.05, 5.66], "net_spin_μB": 0, "structure": "One O lies between the sites, with 4 Y at 2.21 to 2.22 Å and 6 O at 2.64 to 2.68 Å.", "energy_eV": {"HSE06": -559.613}, "of_which_Kumagai_Oba_correction_eV": 0.368, "nearest_atoms": ["O 0.00 0.00 0.00", "Y -1.07 -1.43 1.30", "Y 1.30 -1.07 -1.43", "Y -1.43 1.30 -1.07", "Y 1.28 1.28 1.28", "O 0.03 0.49 -2.59", "O 0.49 -2.59 0.03", "O -2.59 0.03 0.49", "O 0.04 2.68 -0.08", "O 2.68 -0.08 0.04", "O -0.08 0.04 2.68"]}, {"method": "HSE06", "charge": -4, "stable_for_fermi_levels_eV": null, "net_spin_μB": 0, "structure": "One O lies between the sites, with 4 Y at 2.19 to 2.23 Å and 6 O at 2.64 to 2.68 Å.", "energy_eV": {"HSE06": -547.244}, "of_which_Kumagai_Oba_correction_eV": 1.515}], "search": {"charges_tried": [-4, -3, -2, -1, 0, 1, 2], "r2SCAN_relaxations_in_the_small_cell": 452, "r2SCAN_relaxations_in_the_main_cell": 33, "HSE06_relaxations": 22}, "host_crystal": {"lattice": "relaxed in r²SCAN", "primitive_cell_Å": ["5.3046 5.3046 5.3046", "5.3046 -5.3046 -5.3046", "-5.3046 5.3046 -5.3046"], "atoms_Å": ["Y 0.0000 0.0000 0.0000", "Y 0.0000 5.3046 0.0000", "Y 0.0000 0.0000 -5.3046", "Y 5.3046 0.0000 0.0000", "Y -2.3069 5.3046 -2.6523", "Y 7.6115 0.0000 -2.6523", "Y 2.3069 0.0000 -2.6523", "Y 2.9977 5.3046 -2.6523", "Y 2.6523 2.9977 0.0000", "Y 2.6523 2.3069 -5.3046", "Y 7.9569 2.3069 0.0000", "Y -2.6523 2.9977 -5.3046", "Y 0.0000 2.6523 -7.6115", "Y 5.3046 2.6523 2.3069", "Y 5.3046 2.6523 -2.9977", "Y 0.0000 2.6523 -2.3069", "O 1.0434 1.4936 -3.9266", "O 4.2612 3.8110 -1.3780", "O -1.0434 3.8110 -3.9266", "O 6.3480 1.4936 -1.3780", "O 1.0434 9.1156 -1.3780", "O 4.2612 -3.8110 -3.9266", "O -1.0434 6.7981 -1.3780", "O 6.3480 -1.4936 -3.9266", "O 1.3780 6.3480 -3.8110", "O 3.9266 -1.0434 -1.4936", "O 1.3780 4.2612 -1.4936", "O 3.9266 1.0434 -3.8110", "O 3.9266 6.3480 3.8110", "O 1.3780 -1.0434 -9.1156", "O 3.9266 4.2612 1.4936", "O 1.3780 1.0434 -6.7981", "O 1.4936 6.6826 1.0434", "O 3.8110 -1.3780 -6.3480", "O 3.8110 6.6826 -1.0434", "O 1.4936 -1.3780 -4.2612", "O 3.8110 3.9266 -4.2612", "O 1.4936 1.3780 -1.0434", "O 1.4936 3.9266 -6.3480", "O 3.8110 1.3780 1.0434"], "static_permittivity_in_r2SCAN_xx_yy_zz": [12.8, 12.8, 12.8], "supercells": {"small": {"atoms": 80, "nearest_image_Å": 10.6}, "main": {"atoms": 160, "nearest_image_Å": 15, "matrix": [[-1, 1, 0], [0, -1, 1], [1, 2, 1]], "k_point": [-0.02, -0.23, -0.25]}, "large": {"atoms": 320, "nearest_image_Å": 18.4}}}, "notes_on_the_results": {"notes_with_values_in_HSE06_unless_they_name_another_method": ["In HSE06 the host traps a hole by itself, 0.13 eV from the band's edge, so a further one that a defect holds no more than 0.05 eV deeper isn't counted."]}, "run_times": ["search of many r²SCAN relaxations, four at a time, in the small cell, 7 runs (81 atoms): 931 to 2,043 s each on 16 vCPUs (AMD EPYC).", "r²SCAN relaxation, in the main cell, 34 runs: 56 to 890 s each on 8 vCPUs (AMD EPYC).", "HSE06 band edges, in the primitive cell (40 atoms): 18 s on 32 vCPUs (AMD EPYC).", "r²SCAN band edges, in the primitive cell, 2 runs (40 atoms): 7 to 10 s each on 32 vCPUs (AMD EPYC).", "HSE06 relaxation, in the main cell, 23 runs: 6 to 42 s each on one H100.", "HSE06 relaxation, in the main cell, which ended unfinished: 35 s on one H100.", "r²SCAN relaxation, in the large cell, 6 runs: 5 to 12 s each on one H100.", "PBE0 relaxation, in the main cell, 6 runs: 6 to 12 s each on one H100.", "PBE0 band edges, in the primitive cell (40 atoms): 13 s on 32 vCPUs (AMD EPYC)."]}